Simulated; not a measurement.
{"formula": "Mn2SiO4", "space_group": "Pnma", "property": "sound speeds, the Debye temperature, and rough estimates of the thermal conductivity", "method": {"name": "Christoffel's equation for sound, starting from the crystal as relaxed in r²SCAN", "program": "VASP 6.6.1", "run_in": "r²SCAN", "by_quantity": ["Debye temperature, longitudinal speed of sound, transverse speed of sound: r²SCAN, from the elastic constants"], "in_general": "The elastic constants, from strained cells in the ground state's own method, give the speeds and the Debye temperature. Cahill's model gives the conductivity of a glass, and Slack's formula a rough one for the crystal, with no scattering calculated and the anharmonicity guessed from Poisson's ratio. In our test on 51 measured crystals, with r²SCAN's elastic constants, Slack's was typically off by a factor of 2.6, either way. The ground state's own program gives the stresses. Our own scripts fit the elastic constants to them, and apply the published formulas."}, "structure": {"cell": {"a": 10.535, "b": 6.25, "c": 4.893}, "sites": [["Mn", "4a", 0, 0, 0], ["Mn", "4c", 0.2182, 0.25, 0.485], ["Si", "4c", 0.4031, 0.25, 0.9267], ["O", "4c", 0.0473, 0.25, 0.7112], ["O", "4c", 0.4062, 0.25, 0.2579], ["O", "8d", 0.1643, 0.5405, 0.2861]], "relaxed_in": "r²SCAN", "starting_structure": "a measured one from the Crystallography Open Database"}, "values": {"longitudinal_sound_speed_of_a_polycrystal_in_km/s": 6.88, "shear_sound_speed_of_a_polycrystal_in_km/s": 3.5, "Debye_mean_of_the_sound_speeds_in_km/s": 3.9, "highest_sound_speed_in_any_direction_in_km/s": 7.82, "lowest_sound_speed_in_any_direction_in_km/s": 3.11, "acoustic_impedance_of_a_polycrystal_in_MRayl": 28.7, "Debye_temperature_from_the_elastic_constants_in_K": 514, "least_lattice_thermal_conductivity_at_300_K_by_Cahill's_model_in_W/(m_K)": 1.23, "lattice_thermal_conductivity_at_300_K_by_Slack's_formula_in_W/(m_K)": 2.6}, "notes_on_the_results": {"notes": ["Sound, from the elastic constants by VASP's r²SCAN: in a polycrystal 6.88 km/s lengthwise and 3.50 in shear, from a bulk modulus of 129 GPa, a shear modulus of 51.1 GPa and a density of 4.16 g/cm³. Its acoustic impedance is 28.7 MRayl.", "The three waves' speeds in km/s are 6.24, 3.54 and 3.11 along a; 7.19, 3.47 and 3.11 along b; 7.82, 3.54 and 3.47 along c. Over all directions they range from 3.11 to 7.82.", "Debye temperature: 514 K, from a mean speed of 3.90 km/s, which is over the single crystal's directions and weights the slowest waves most.", "Cahill's model gives 1.23 W/(m K) at 300 K for the conductivity that its lattice would have as a glass, which is roughly the least that it could have.", "Slack's formula gives 2.6 W/(m K) at 300 K, for 28 atoms in the primitive cell and a Grüneisen parameter of 1.94, which is only guessed from Poisson's ratio, 0.33. No scattering of phonons was calculated."]}, "run_times": {"this_calculation": ["The learned potential PET-OMat, finite-difference Hessian to precondition DFT's relaxation, 7 runs (28 atoms): 9 to 12 s each on 4 vCPUs (AMD EPYC), summing to 76 s.", "VASP, r²SCAN relaxation in a fixed cell for the elastic constants, 7 runs (28 atoms, 60 k-points, spin-polarised): from 22 min (2 steps) to 1.8 h (4 steps) on 32 vCPUs, summing to 5.0 h.", "Together these used 160 vCPU-hours."]}}